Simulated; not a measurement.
{"formula": "ZnSbF5", "space_group": "C2/c", "property": "band gap under pressure", "method": {"name": "r²SCAN, from cells of slightly less and more volume with the shape and atoms relaxed, at 0 K", "program": "dft", "known_error": "In our tests of r²SCAN on nine mostly stiff crystals without moments, the gap's dE/d ln V was on average 1.0 eV from the measured one and its dE/dP 7 meV per GPa, though a soft crystal's error per GPa can be many times that."}, "notes": ["The slopes leave out spin–orbit coupling, which can change them.", "The remaining notes are on the crystal's structure and ground state.", "The gap of a halide in r²SCAN is typically 25 to 35% too narrow, by our tests."], "caution": "Some of these results are doubtful; see the notes after them.", "values": {"gap_slope_with_pressure_meV_per_GPa": null, "gap_slope_with_log_volume_eV": null, "least_direct_gap_slope_with_log_volume_eV": null, "hydrostatic_bulk_modulus_GPa": 36.4}, "structure": {"cell": {"a": 8.247, "b": 6.887, "c": 7.644, "beta": 109.52}, "sites": [["Zn", "4a", 0, 0, 0], ["Sb", "4e", 0, 0.4947, 0.25], ["F", "4e", 0, 0.0602, 0.25], ["F", "8f", 0.051, 0.3044, 0.5881], ["F", "8f", 0.2511, 0.0619, 0.0832]], "relaxed_in": "r²SCAN", "starting_structure": "a calculated one from the Alexandria database"}, "ground_state": {"method": "r²SCAN", "program": "dft", "energy_above_hull_meV_per_atom": 64, "band_gap_eV": 4.81, "band_gap_with_spin_orbit_eV": 4.77, "magnetic_order": "none"}, "notes_on_the_results": {"notes": ["With 2% less and more volume (steps of 0.02 in ln V), and the shape and atoms relaxed, the pressure changes by +0.77 and −0.69 GPa, which is a bulk modulus of 36.4 GPa. Each 1% of volume changes a by 0.64%, b by 0.38% and c by 0.17%, and the angles too.", "The r²SCAN gap changes by −4 meV when squeezed and by −9 meV when stretched. Those make no single slope. The squeezed side alone gives a dE/d ln V of 0.19 eV and the stretched side −0.43, and neither counts as a result.", "The least direct gap changes by −6 meV when squeezed and by −5 meV when stretched. Those make no single slope. The squeezed side alone gives a dE/d ln V of 0.31 eV and the stretched side −0.26, and neither counts as a result.", "The remaining notes are on the crystal's structure and ground state.", "Another structure of this formula, one from the Materials Project in space group P2_1/c, lies 28 meV per atom below the crystal."]}, "run_times": {"this_property": ["r²SCAN relaxation in a fixed cell, 9 runs (14 atoms, 192 k-points): from 6 s (1 step) to 24 s (4 steps) on 16 vCPUs, summing to 2.3 min.", "r²SCAN single point with band energies, 3 runs (14 atoms, 48 k-points): from 15 s (bands at 54 k-points) to 16 s (bands at 56 k-points) on 4 vCPUs (Intel Xeon), summing to 47 s.", "Together these used 40 vCPU-minutes."]}}